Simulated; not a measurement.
{"formula": "Ba3ZrV2O9", "space_group": "C2", "property": "orbital make-up of the electronic states", "method": {"name": "r²SCAN+U (U = 1 eV on V), with Löwdin's projections of the states", "program": "our DFT code", "known_error": "In our tests on eleven compounds of Cr to Ni, VASP's U, which acts on other orbitals than our DFT code's, gave the d states 1 to 9 points more of the valence edge, in one made the lowest empty state another band's, and moved the d states' centre up by up to 0.4 eV and the anion's p down by up to 0.6 in the five where those were compared, while another choice of orbitals often changes a share by 10 to 60% of itself."}, "notes": ["Our DFT code projects the states on free atoms' orbitals, made orthogonal by Löwdin's method, and our own script averages over energy, so counts and shares are approximate.", "A shell's centre is the mean energy of the middle 80% of its filled states, over all its element's atoms, and its marks are the means around their 10% and 90% points. Its count includes its share of the bonds, so a formally empty shell has one too.", "What a shell has below the lowest energy that is counted, as in the 2s bands of N, O and F, is left out, so its count can be short.", "Energies are from the valence-band top, and states are counted down to −12 eV, or −17 for Ba 5p. A shell may have gaps between its marks, so its centre is a mean and needn't be a level. Weight in a distant band can pull a mark far out, and the centre too.", "The U lowers the filled states of the shell that it acts on and raises the empty ones, so these figures depend on its size.", "The shares of the highest filled and the lowest empty state are means over any states that are degenerate with them. Those within 0.3 eV can differ, since a flatter band nearby can outweigh that state.", "The rest of the states lies in shells that aren't named, such as most elements' outer s, or in no orbital, as between the atoms. Most metals' empty p shells aren't projected on, so their neighbours' counts and shares take in part of that weight.", "The empty d shell of Ba is projected on for the shares, and not for the counts.", "The d shell of Ba is wide enough to take in part of the neighbours' states, so its weight in the filled states can be too high.", "These states are calculated without spin–orbit coupling, which would split Ba 5p.", "The remaining notes are on the crystal's structure and ground state.", "r²SCAN+U can choose the wrong magnetic order, or give one to a crystal that really has none.", "A U can give moments to a compound with one d electron that really has none, as it does the metal SrVO₃, and VO₂, whose ions really pair.", "With a U, an order of the d orbitals can distort a crystal far more than it really does."], "caution": "The crystal's structure or ground state is in some doubt; see the notes after the results.", "structure": {"cell": {"a": 9.952, "b": 5.704, "c": 7.016, "beta": 90.56}, "sites": [["Ba", "2a", 0, 0, 0], ["Ba", "4c", 0.1667, 0.4995, 0.3278], ["Zr", "2b", 0, 0.9982, 0.5], ["V", "4c", 0.1635, 0.4904, 0.8353], ["O", "2a", 0, 0.507, 0], ["O", "4c", 0.0841, 0.2593, 0.6739], ["O", "4c", 0.089, 0.7409, 0.6792], ["O", "4c", 0.1715, 0, 0.3305], ["O", "4c", 0.2459, 0.2852, 0.9919]], "relaxed_in": "r²SCAN+U (U = 1 eV on V)", "starting_structure": "a calculated one from the Alexandria database"}, "values": {"filled_shells": {"Ba 5p": {"electrons_per_atom": 5.9, "centre_eV": -11.34, "lower_mark_eV": -11.7, "upper_mark_eV": -9.7}, "Zr 4d": {"electrons_per_atom": 1.9, "centre_eV": -4.05, "lower_mark_eV": -6.5, "upper_mark_eV": -2.4}, "V 3d": {"electrons_per_atom": 3.0, "centre_eV": -3.38, "lower_mark_eV": -5.2, "upper_mark_eV": -0.1}, "O 2p": {"electrons_per_atom": 5.1, "centre_eV": -3.14, "lower_mark_eV": -5.0, "upper_mark_eV": -1.6}}, "shares_within_0.3_eV_of_the_valence_band_top_percent": {"V 3d": 62, "O 2p": 32, "Ba 5d": 2, "Zr 4d": 2, "the rest": 2}, "shares_within_0.3_eV_of_the_conduction_band_bottom_percent": {"V 3d": 73, "O 2p": 16, "Zr 4d": 7, "Ba 5d": 2, "the rest": 2}, "shares_of_the_highest_filled_state_percent": {"V 3d": 58, "O 2p": 38, "Ba 5d": 2, "Zr 4d": 1, "the rest": 2}, "shares_of_the_lowest_empty_state_percent": {"V 3d": 70, "O 2p": 14, "Zr 4d": 11, "Ba 5d": 4, "the rest": 1}}, "ground_state": {"method": "r²SCAN+U", "program": "our DFT code", "energy_above_hull_meV_per_atom": 45, "magnetic_order": "antiferromagnetic"}, "notes_on_the_results": {"notes": ["The highest energy at which Ba 5p holds most of the states is −11.01 eV, and the next band begins 5.30 eV above that.", "The remaining notes are on the crystal's structure and ground state.", "The crystal's relaxation began in space group P-3m1 with 15 atoms in the primitive cell, and didn't keep that symmetry.", "The lowest calculated mixture of competing phases rests on the fitted energy of V, with which that metal's compounds are usually off by 0.1 eV for each of its atoms, and seldom by over 0.3. Alloys and other metal-rich compounds of V are left out in r²SCAN+U, and one of them might lower the mixture.", "The electrons with a U may settle in several states, and this is the lowest that a search found in this cell."]}, "run_times": {"this_property": ["Our DFT code, r²SCAN+U single point with density of states, 2 runs (30 atoms, 5×5×5 k-mesh, 11×11×11 k-mesh for the density of states, spin-polarised): 12 to 13 min each on 16 vCPUs (AMD EPYC).", "Of these, the runs added for the analysis of the shells (methods run: r²SCAN+U) used 3.1 vCPU-hours.", "Of these, the runs added for the analysis of the band edges (methods run: r²SCAN+U) used 3.5 vCPU-hours.", "A calculation may also rest on runs that weren't added for it."]}}